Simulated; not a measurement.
{"formula": "Na2USiO6", "space_group": "I4_1/acd", "property": "elastic stiffness", "method": {"name": "r²SCAN, from the stresses under small strains with the atoms relaxed, at 0 K", "program": "dft", "known_error": "In our tests of r²SCAN on semiconductors and insulators without moments, the bulk modulus was typically 6% from the measured one (167 crystals), and the shear modulus 4%, mostly too high (57)."}, "notes": ["The values leave out spin–orbit coupling.", "The remaining notes are on the crystal's structure and ground state.", "A real form can lie above another if it is made at high pressure or temperature. DFT can also misrank two forms, as r²SCAN puts rutile above anatase, and hcp Co above bcc.", "Where empty 5f levels set the gap, that in r²SCAN can be far narrower than a hybrid functional's, and we haven't tested it against measurement.", "With spin–orbit coupling a gap in r²SCAN is usually too narrow, so it needn't be nearer the real one than the gap without."], "caution": "Some of these results are doubtful; see the notes after them.", "values": {"bulk_modulus_GPa": null, "shear_modulus_GPa": null, "young_modulus_GPa": null, "poisson_ratio": null, "elastically_stable": null, "elastic_constants_GPa": null, "density_g_per_cm3": 4.87}, "measured": ["Measured: density 4.85 g/cm³ (single crystal)."], "structure": {"origin_choice": 2, "cell": {"a": 12.674, "c": 13.873}, "sites": [["Na", "8a", 0, 0.25, 0.375], ["Na", "8b", 0, 0.25, 0.125], ["Na", "16f", 0.1914, 0.4414, 0.125], ["U", "16c", 0, 0, 0], ["Si", "16e", 0.0894, 0, 0.25], ["O", "32g", 0.017, 0.0286, 0.1564], ["O", "32g", 0.0675, 0.1304, 0.4956], ["O", "32g", 0.1517, 0.0822, 0.9728]], "relaxed_in": "r²SCAN", "starting_structure": "a calculated one from the Materials Project"}, "ground_state": {"method": "r²SCAN", "program": "dft", "energy_above_hull_meV_per_atom": 49, "magnetic_order": "none"}, "notes_on_the_results": {"notes": ["A strain of about 1% moves atoms by up to 1.26 Å, and that cell ends about 13 meV per atom below the relaxed crystal. So the crystal is unstable, or only a small barrier keeps it from a lower structure, and there are no reliable elastic constants. Atoms of the site Na3, counting that element's sites in the structure's order, move furthest, one of them roughly along [1−11], under the strain ε₂ = +1%, ε₅ = −1.5% (x along a and y in the plane of a and b).", "A linear fit to the stresses all the same gives, in GPa, C₁₁ = 50.0, C₁₂ = 50.3, C₁₃ = 54.9, C₃₃ = 148, C₄₄ = −18.3, C₆₆ = −35.6 (atoms relaxed under strains of about 1%, x along a and y in the plane of a and b). By those the crystal would be mechanically unstable, but such a fit can't show that it is. These numbers may be far off, and don't count as results.", "That fit includes the lower structure's stress, so its numbers aren't this crystal's.", "The remaining notes are on the crystal's structure and ground state.", "Another structure of this formula, one built by analogy with a form of Na₂UGeO₆, in space group P4_2/m, lies 49 meV per atom below the crystal.", "The ground state's band edges weren't searched for again with spin–orbit coupling, so its gap with that may be too wide."]}, "run_times": {"this_property": ["r²SCAN relaxation in a fixed cell for the elastic constants, 4 runs (80 atoms, 3×3×3 k-mesh): from 2.6 min (12 steps) to 8.8 min (11 steps) on 16 vCPUs (Intel Xeon), summing to 17 min."]}}